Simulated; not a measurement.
{"formula": "CaAu5Zn2", "space_group": "Immm", "property": "plasma frequency and Fermi velocity", "method": {"name": "r²SCAN", "program": "The DFT code and BoltzTraP2 26.3.1", "known_error": "In our tests on 28 metals, its plasma frequencies missed the measured ones by 13% in the median and were mostly too high, most of all in the magnets Fe and FeSn, at 1.7 and 2.6 times the measured."}, "notes": ["BoltzTraP2 interpolated the bands from 1513 irreducible k-points. The sums over the Fermi surface are at 300 K, without spin–orbit coupling. The plasma frequency is Drude's, unscreened. All electrons are taken to have one mean free path λ, which isn't calculated. Correlations that make electrons heavier are left out."], "values": {"plasma_frequency_eV": 5.58, "rms_fermi_velocity_1e5_m_per_s": 8.57, "resistivity_times_mean_free_path_1e-16_ohm_m2": 14.4, "lowest_plasma_frequency_eV": 4.57, "highest_plasma_frequency_eV": 6.41, "resistivity_times_mean_free_path_along_best_axis_1e-16_ohm_m2": 11.1, "resistivity_times_mean_free_path_along_worst_axis_1e-16_ohm_m2": 21.3}, "structure": {"cell": {"a": 3.977, "b": 7.272, "c": 10.691}, "sites": [["Ca", "2a", 0, 0, 0], ["Au", "2d", 0.5, 0, 0.5], ["Au", "8l", 0, 0.2069, 0.3636], ["Zn", "4j", 0.5, 0, 0.2564]], "relaxed_in": "r²SCAN", "starting_structure": "a calculated one from the Alexandria database"}, "ground_state": {"method": "r²SCAN", "program": "dft", "energy_above_hull_meV_per_atom": 100, "magnetic_order": "none"}, "notes_on_the_results": {"notes": ["The plasma frequency is 6.41 eV along b, 5.60 along c and 4.57 along a, with a root mean square of 5.58. On their own k-mesh, these sums have 0.31 states per eV and atom at the Fermi level.", "The resistivity times λ is 11.1 × 10⁻¹⁶ Ω m² along b, 13.8 along c and 21.3 along a, with a harmonic mean of 14.4."]}, "run_times": {"this_property": ["r²SCAN single point with band energies (8 atoms, 288 k-points, bands at 98 k-points): 33 s on 4 vCPUs (Intel Xeon).", "r²SCAN single point with band energies, 7 runs (8 atoms, 288 k-points): from 10 s (bands at 221 k-points) to 19 s (bands at 757 k-points) on 16 vCPUs (AMD EPYC), summing to 97 s.", "BoltzTraP2, band interpolation and Boltzmann transport, 4 runs (8 atoms, 6 bands): from 13 s (221 irreducible k-points) to 23 s (1,513 irreducible k-points) on 4 vCPUs (AMD EPYC), summing to 65 s.", "Together these used 32 vCPU-minutes."]}}